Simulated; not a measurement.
{"formula": "ScZrN", "space_group": "P-6m2", "property": "plasma frequency and Fermi velocity", "method": {"name": "r²SCAN", "program": "The DFT code and BoltzTraP2 26.3.1", "known_error": "In our tests on 28 metals, its plasma frequencies missed the measured ones by 13% in the median and were mostly too high, most of all in the magnets Fe and FeSn, at 1.7 and 2.6 times the measured."}, "notes": ["BoltzTraP2 interpolated the bands from 425 irreducible k-points. The sums over the Fermi surface are at 300 K, without spin–orbit coupling. The plasma frequency is Drude's, unscreened. All electrons are taken to have one mean free path λ, which isn't calculated. Correlations that make electrons heavier are left out."], "values": {"plasma_frequency_eV": 2.17, "rms_fermi_velocity_1e5_m_per_s": 3.1, "resistivity_times_mean_free_path_1e-16_ohm_m2": 35.3, "lowest_plasma_frequency_eV": 1.36, "highest_plasma_frequency_eV": 2.48, "resistivity_times_mean_free_path_along_best_axis_1e-16_ohm_m2": 29.6, "resistivity_times_mean_free_path_along_worst_axis_1e-16_ohm_m2": 57.7}, "structure": {"cell": {"a": 3.188, "c": 10.854}, "sites": [["Sc", "2g", 0, 0, 0.2371], ["Zr", "1c", "1/3", "2/3", 0], ["Zr", "1d", "1/3", "2/3", 0.5], ["N", "2i", "2/3", "1/3", 0.1308]], "relaxed_in": "r²SCAN", "starting_structure": "a calculated one from the Alexandria database"}, "ground_state": {"method": "r²SCAN", "program": "dft", "energy_above_hull_meV_per_atom": 86, "magnetic_order": "none"}, "notes_on_the_results": {"notes": ["The plasma frequency is 2.48 eV in the ab plane and 1.36 along c, with a root mean square of 2.17. On their own k-mesh, these sums have 0.30 states per eV and atom at the Fermi level.", "The resistivity times λ is 29.6 × 10⁻¹⁶ Ω m² in the ab plane and 57.7 along c, with a harmonic mean of 35.3."]}, "run_times": {"this_property": ["r²SCAN single point with band energies, 4 runs (6 atoms, 576 k-points): from 12 s (bands at 81 k-points) to 22 s (bands at 320 k-points) on 4 vCPUs (AMD EPYC), summing to 71 s.", "r²SCAN single point with band energies (6 atoms, 576 k-points, bands at 425 k-points): 8 s on 16 vCPUs (AMD EPYC).", "BoltzTraP2, band interpolation and Boltzmann transport, 3 runs (6 atoms, 5 bands): from 3 s (192 irreducible k-points) to 4 s (81 irreducible k-points) on 4 vCPUs (AMD EPYC), summing to 10 s.", "Together these used 7.5 vCPU-minutes."]}}